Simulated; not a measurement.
{"title": "Selective deposition: the packing of a layer of EtOH [ethanol] on wurtzite CoO(0001) with 5.7 bridging OH per nm² (a model of cobalt's native oxide)", "series": [{"series": "Selective deposition: a layer of EtOH [ethanol] on each surface", "what_changes": "the surface"}, {"series": "Selective deposition: a layer of each inhibitor on wurtzite CoO(0001) with 5.7 bridging OH per nm² (a model of cobalt's native oxide)", "what_changes": "the inhibitor"}], "layer": "a layer of C₂H₅O from EtOH, held by O–Co bonds, in place of some of the face's OH", "equation": "EtOH + OH* → C₂H₅O* + H₂O", "notation": "A star marks what is bound to the surface.", "method": {"slab": "The slab was cut from the bulk crystal, with 3 bilayers, an OH across each pair of top Co, and H on half of its back's O, so that every Co is Co(II) with four bonds. The whole slab was relaxed, and its lowest bilayer then held. An anneal with a learned potential moved half of the OH to other pairs, which r²SCAN+rVV10 found lower. Its moments are opposed, in the lowest collinear order that a search found, and its lattice is kept hexagonal. For this record DFT relaxed all but the 40 held atoms of the slab's 120 (Co₄₈H₁₆O₅₆), in a periodic cell of 12.74 by 12.74 Å at 120° (1.40 nm²) that is 27.5 Å high.", "dft": "Plane-wave PAW DFT, with a cutoff of 540 eV (around which the plane waves fade out), the Γ point alone, Gaussian smearing of 0.01 eV and a dipole correction. Each gas is one molecule in a box, at the same cutoff. Structures were converged on r²SCAN+rVV10's own forces, nearly always to 0.04 eV/Å, and to 0.1 unless a doubt says otherwise, by our optimiser, in which a learned potential only chooses the next point. Each energy is then a single point with a search for lower electronic states, magnetic ones included. That search keeps the slab's magnetic order. The values in HSE06-D3(BJ), optB88-vdW and rev-vdW-DF2 are such single points on r²SCAN+rVV10's structures, and not those methods' own minima or saddles.", "form": "Its form is the product of a first reaction on the clean face: condensation of its O–H with the face's O–H group. Our rule on r²SCAN+rVV10's rates picked it as the likeliest to last, of the forms that were calculated.", "search": "Molecules were added one at a time, from 621 starts in all, which the potential PET-MAD (PET-MAD-S 1.6, learned from r²SCAN without spin), with D3(BJ) added, relaxed and ranked. In that search each took the lowest site that was left, and the earlier ones kept theirs, though DFT may have preferred other sites at each coverage. The best were also annealed from 450 K with a second learned potential. At each listed coverage DFT took a few steps from the best few of each search, and relaxed the lowest. A lower packing may exist.", "lower_forms": "In r²SCAN+rVV10, the search for a precursor's reactions on this layer found the cell with 8 molecules 0.24 eV lower and the layer with a hole 0.08 eV lower. DFT relaxed each such form, in which molecules or protons have moved. The energies below are the lowest forms', but the structures, their other properties and the run times are the first search's."}, "known_errors": ["This method's transition states missed our check against measurements: r²SCAN+rVV10 put 18 of 19, mostly of small molecules on silicon and metals, lower against the gas than experiments do, and was off by 0.38 eV on average (76% of their mean size, or 3.7 decades in a rate at 250 °C), and rev-vdW-DF2 by 0.30 eV (59%). A second check judged r²SCAN+rVV10's mean errors by pass marks that we fixed beforehand. Its measurements are mostly of small molecules, and its desorptions mostly of weakly bound ones, near 200 K. The 55 free-energy barriers to desorption from metals were 22% off, mostly too high, which passes, but is no better than guessing one value for all (rev-vdW-DF2 was 30% off, mostly too low, and misses). Without Au and Ag r²SCAN+rVV10's error is 32%, which would miss. The 31 on bare oxides and graphite were 18% off, which passes (rev-vdW-DF2 was 29% off, and misses). The 20 prefactors of desorption were 1.5 decades off, mostly too high, which only just passes, but is no better than guessing one value for all. The 16 free-energy barriers to a first reaction on metals were 26% off, mostly too low, which misses (rev-vdW-DF2 was 26% off, mostly too low, and misses). The 14 free-energy barriers to a layer's decomposition on metals were 51% off, mostly too high, which misses, and is no better than guessing one value for all (rev-vdW-DF2 was 50% off, and misses). The worst was four times too high, in a perfect layer that left its fragments no free site, and 3 more layers gave no value. The 10 chances that a precursor reacts at a collision were 4.2 decades off, too high in 8, which misses, and is no better than guessing one value for all (rev-vdW-DF2 was 4.0 decades off, too high in 8, and misses). About half of those references are our estimates from the dose that saturates a face, whereas the calculation is for its best site. The 12 chances that H₂ or CH₄ reacts at a collision with a metal were 1.6 decades off, too high in 12, which passes (rev-vdW-DF2 was 1.0 decades off, too high in 10, and passes). The 43 full layers' densities were 27% off, which misses. On metals the outcome was right for 42 of 43 molecules that react on heating, and 18 of 27 that leave whole, which misses. Another 5 of its slowest cases hadn't ended. No rate was checked for a precursor of Mo, Ru or Hf, on a native oxide, or for any precursor on a layer.", "Of 30 random early layers that were searched again, twice as hard and from another seed, 28 (nine on conductors) were compared in r²SCAN+rVV10, as the other two had since been given another form. The full layer's count changed in 10 (36%), by one molecule in seven and by two in three, so its density is rough. At the same coverage the mean energy of adding moved by 0.05 eV on average (4% of its mean size), either way. The first molecule's moved by over 0.1 eV in five, and by 0.69 eV (32%) at most.", "A real native oxide is disordered, has the metal beneath it, and is closer to Co(OH)₂ and rock-salt CoO, whose Co has six bonds. Wurtzite stands in for those because a rock-salt slab had several orbital states within about 0.1 eV, between which repeated runs differed. No Hubbard U is applied to Co.", "Every molecule takes one form, that of the first on the clean face, and counts only if it lies about as close to the face as that. Later reactions, such as further bonds to the face or cross-links, are left out, as are the barriers to adding each molecule. The cell holds a whole number of molecules, so the density comes in steps of 0.71 per nm². A real layer has disorder and gaps that so small a cell can't show.", "Energies are electronic ones, extrapolated to no smearing, with no zero-point, thermal or entropy terms and no spin–orbit coupling. They hold for this slab and coverage, and the slab's size wasn't varied for this case.", "These are calculated steps on ideal slabs, and no forecast of whether or where a film grows, even where the methods agree. A rule that we built on such steps called 22 of 50 published cases of selective deposition rightly (44%), where always saying “no selectivity” gets 25.", "On the cobalt oxide, rev-vdW-DF2 and optB88-vdW nearly close the slab's gap (to 0.1 and 0.2 eV, against 0.9 in r²SCAN+rVV10 and 2.6 in HSE06-D3(BJ)), so their values there deserve less trust. For two layers' loss by heat they put the products 0.4 to 1.1 eV (18 to 36%) below r²SCAN+rVV10's, where HSE06-D3(BJ) put them 0.3 eV above."], "coverages": {"about": "An energy of adding is the equation's, for each molecule that was added since the row before, and is negative where that is favourable. Heights are those of each molecule's top atom above the clean face's four highest heavy atoms. The hidden share and the widest opening (a circle's diameter) are of the molecules' van der Waals spheres, seen from straight above. The spacing is the mean distance to the nearest molecule's foot. Charges are Bader's, for each molecule's largest fragment. All but the energies are r²SCAN+rVV10's.", "in_order": [{"molecules": 0, "per_nm2": 0.0, "protons_on_the_face": {"O–H": 8}, "dipole_e_Å": -0.71, "cell's_moment_muB": 0.0, "levels_from_the_vacuum_eV": {"highest_filled": -4.2, "lowest_empty": -3.26}}, {"molecules": 1, "per_nm2": 0.7, "energy_of_adding_eV": {"r²SCAN+rVV10": -0.13, "rev-vdW-DF2": -0.11, "optB88-vdW": -0.17, "HSE06-D3(BJ)": -0.12}, "bonds_to_the_face": {"O–Co": {"for_each_molecule": 2.0, "mean_Å": 1.98}}, "heights_Å": [2.6], "spacing_Å": 12.7, "hidden_share": 0.13, "widest_opening_Å": 9.6, "charge_e": -0.67, "protons_on_the_face": {"O–H": 7}, "dipole_e_Å": -0.62, "cell's_moment_muB": 0.0, "levels_from_the_vacuum_eV": {"highest_filled": -4.08, "lowest_empty": -3.14}}, {"molecules": 2, "per_nm2": 1.4, "bonds_to_the_face": {"O–Co": {"for_each_molecule": 2.0, "mean_Å": 1.98}}, "heights_Å": [2.6, 2.6], "spacing_Å": 5.7, "hidden_share": 0.26, "widest_opening_Å": 8.7, "charge_e": -0.67, "protons_on_the_face": {"O–H": 6}, "dipole_e_Å": -0.54, "cell's_moment_muB": 0.0, "levels_from_the_vacuum_eV": {"highest_filled": -3.98, "lowest_empty": -3.03}}, {"molecules": 3, "per_nm2": 2.1, "bonds_to_the_face": {"O–Co": {"for_each_molecule": 2.0, "mean_Å": 2.03}}, "heights_Å": [2.6, 2.7, 2.9], "spacing_Å": 4.1, "hidden_share": 0.38, "widest_opening_Å": 5.7, "charge_e": -0.68, "protons_on_the_face": {"O–H": 5}, "dipole_e_Å": -0.4, "cell's_moment_muB": 0.0, "levels_from_the_vacuum_eV": {"highest_filled": -3.77, "lowest_empty": -2.86}}, {"molecules": 4, "per_nm2": 2.8, "bonds_to_the_face": {"O–Co": {"for_each_molecule": 2.5, "mean_Å": 2.1}}, "heights_Å": [2.6, 2.7, 2.8, 3.0], "spacing_Å": 3.9, "hidden_share": 0.5, "widest_opening_Å": 5.7, "charge_e": -0.69, "protons_on_the_face": {"O–H": 4}, "dipole_e_Å": -0.2, "cell's_moment_muB": 0.0, "levels_from_the_vacuum_eV": {"highest_filled": -3.56, "lowest_empty": -2.59}}, {"molecules": 5, "per_nm2": 3.6, "bonds_to_the_face": {"O–Co": {"for_each_molecule": 3.0, "mean_Å": 2.14}}, "heights_Å": [2.7, 2.7, 2.9, 3.1, 3.1], "spacing_Å": 4.1, "hidden_share": 0.63, "widest_opening_Å": 3.0, "charge_e": -0.7, "protons_on_the_face": {"O–H": 3}, "dipole_e_Å": 0.1, "cell's_moment_muB": 0.0, "levels_from_the_vacuum_eV": {"highest_filled": -3.22, "lowest_empty": -2.22}}, {"molecules": 6, "per_nm2": 4.3, "bonds_to_the_face": {"O–Co": {"for_each_molecule": 3.0, "mean_Å": 2.14}}, "heights_Å": [2.7, 2.8, 2.8, 2.9, 3.1, 3.1], "spacing_Å": 3.2, "hidden_share": 0.76, "widest_opening_Å": 2.3, "charge_e": -0.7, "protons_on_the_face": {"O–H": 2}, "dipole_e_Å": 0.08, "cell's_moment_muB": 0.0, "levels_from_the_vacuum_eV": {"highest_filled": -3.25, "lowest_empty": -2.24}}, {"molecules": 7, "per_nm2": 5.0, "bonds_to_the_face": {"O–Co": {"for_each_molecule": 2.4, "mean_Å": 2.11}}, "heights_Å": [2.6, 2.8, 2.8, 2.9, 2.9, 3.1, 3.2], "spacing_Å": 3.3, "hidden_share": 0.87, "widest_opening_Å": 1.8, "charge_e": -0.7, "protons_on_the_face": {"O–H": 1}, "dipole_e_Å": -0.08, "cell's_moment_muB": 0.0, "levels_from_the_vacuum_eV": {"highest_filled": -3.41, "lowest_empty": -2.4}}, {"molecules": 8, "per_nm2": 5.7, "is": "the full layer", "energy_of_adding": "In r²SCAN+rVV10 it's +0.37 eV between the first search's packings, and +0.12 between the lowest forms found. What lowered one of the two cells may lower the other too, so it probably lies between those.", "bonds_to_the_face": {"O–Co": {"for_each_molecule": 2.2, "mean_Å": 2.09}}, "heights_Å": [2.4, 2.5, 2.7, 2.9, 2.9, 3.1, 3.1, 3.3], "spacing_Å": 3.1, "hidden_share": 0.92, "widest_opening_Å": 1.2, "charge_e": -0.69, "dipole_e_Å": -0.17, "cell's_moment_muB": 0.0, "levels_from_the_vacuum_eV": {"highest_filled": -3.5, "lowest_empty": -2.53}}]}, "full_layer": {"criterion": "By our own criterion the layer is full once further molecules would each gain over 0.9 eV less than the first, on average. That is, roughly and within bounds of our own, how much more weakly a molecule could bind and still be taken up and stay at 200 °C.", "molecules": 8, "per_nm2": 5.7, "beyond": "The search saw no open site left of the sort that this form needs.", "count_by_each_method_among_the_listed_coverages": {"r²SCAN+rVV10": 8, "rev-vdW-DF2": 8, "optB88-vdW": 8, "HSE06-D3(BJ)": 8}}, "values": [{"quantity": "the energy of adding the first molecule", "eV": {"r²SCAN+rVV10": -0.13, "rev-vdW-DF2": -0.11, "optB88-vdW": -0.17, "HSE06-D3(BJ)": -0.12}, "agreement": "The slab's 4 methods with dispersion agree on the sign, and span 0.06 eV, or 46% of r²SCAN+rVV10's value."}, {"quantity": "the mean energy of adding a molecule, up to the full layer", "eV": {"r²SCAN+rVV10": -0.09, "rev-vdW-DF2": -0.11, "optB88-vdW": -0.17, "HSE06-D3(BJ)": -0.06}, "agreement": "The slab's 4 methods with dispersion agree on the sign, and span 0.11 eV, or 122% of r²SCAN+rVV10's value."}], "structure": {"about": "The full layer as r²SCAN+rVV10 relaxed it, in Å, without the hydrogens on carbon. The vacuum lies along +z.", "cell_in_the_plane": [[12.74, 0.0], [-6.37, 11.03]], "molecules": ["C 3.46 7.31 16.08; C 4.59 8.16 15.53; O 4.60 8.15 14.11", "C 7.88 5.57 15.93; C 6.55 5.06 15.42; O 6.37 5.37 14.05", "C 1.36 11.91 15.66; C 2.53 10.97 15.49; O 2.98 10.93 14.14", "C -0.03 5.74 16.81; C 0.34 5.30 15.40; O -0.57 5.75 14.41", "C -5.12 10.05 15.73; C -3.95 10.99 15.48; O -3.49 10.93 14.14", "C 3.01 3.55 16.71; C 3.39 3.28 15.27; O 2.28 3.05 14.43", "C -0.73 1.88 16.31; C -1.75 2.74 15.58; O -1.61 2.63 14.17", "C -0.89 9.09 16.07; C -1.99 8.22 15.49; O -1.94 8.25 14.08"], "atoms_of_the_face_that_they_are_bonded_to": "Co -0.23 1.91 12.86; Co -1.52 4.61 13.05; Co -3.16 7.42 12.71; Co -4.78 10.23 12.71; Co 2.99 1.82 12.96; Co 1.79 4.40 12.92; Co -0.18 7.23 13.12; Co -1.80 10.02 13.07; Co 5.00 4.60 12.69; Co 3.21 7.32 12.79; Co 1.62 10.18 12.75; Co 9.58 1.79 13.04; Co 7.90 4.68 12.75; Co 6.26 7.34 13.03; Co 4.59 9.99 13.01"}, "run_times": ["search for a layer's packing with the learned potential PET-MAD and D3(BJ), 9 runs (128 to 192 atoms): 5 to 332 s each on 32 vCPUs (Intel Xeon).", "r²SCAN+rVV10 relaxation, with the learned potential PET-MAD, given Zn for Co, choosing the steps, 3 runs (120 to 162 atoms): 350 to 1,923 s each on 16 vCPUs (AMD EPYC, Intel Xeon).", "r²SCAN+rVV10 single point, with a search for lower electronic states, 11 runs (120 to 168 atoms): 381 to 1,567 s each on 16 vCPUs (AMD EPYC, Intel Xeon).", "anneals by molecular dynamics, and relaxations with a learned potential, and not DFT, 8 runs (126 to 168 atoms): 128 to 195 s each on one shared H100.", "r²SCAN+rVV10 start of a relaxation, with the learned potential PET-MAD, given Zn for Co, choosing the steps, 40 runs (126 to 168 atoms): 362 to 6,089 s each on 16 vCPUs (AMD EPYC, Intel Xeon).", "r²SCAN+rVV10 relaxation of a molecule in the DFT code, with the learned potential PET-MAD choosing the steps, 2 runs (3 to 9 atoms): 31 to 41 s each on 8 vCPUs (AMD EPYC, Intel Xeon).", "r²SCAN+rVV10 single point of a molecule in the DFT code, with a search for lower electronic states, 2 runs (3 to 9 atoms): 17 to 19 s each on 8 vCPUs (AMD EPYC).", "search for a layer's weakest molecule with the learned potential PET-MAD and D3(BJ) (184 atoms): 157 s on 16 vCPUs (AMD EPYC).", "rev-vdW-DF2 single point, with a search for lower electronic states, 10 runs (120 to 168 atoms): 102 to 1,343 s each on 16 vCPUs (AMD EPYC, Intel Xeon).", "optB88-vdW single point, with a search for lower electronic states, 10 runs (120 to 168 atoms): 144 to 889 s each on 16 vCPUs (AMD EPYC, Intel Xeon).", "HSE06-D3(BJ) single point, with a search for lower electronic states (120 atoms): 35 s on one H200.", "HSE06-D3(BJ) single point, with a search for lower electronic states, 9 runs (126 to 168 atoms): 1,685 to 8,016 s each on 16 vCPUs (AMD EPYC, Intel Xeon).", "rev-vdW-DF2 single point of a molecule in the DFT code, with a search for lower electronic states, 2 runs (3 to 9 atoms): 13 to 14 s each on 8 vCPUs (AMD EPYC).", "optB88-vdW single point of a molecule in the DFT code, with a search for lower electronic states, 2 runs (3 to 9 atoms): 13 to 14 s each on 8 vCPUs (AMD EPYC).", "HSE06-D3(BJ) single point of a molecule in the DFT code, with a search for lower electronic states, 2 runs (3 to 9 atoms): 13 to 16 s each on 8 vCPUs (AMD EPYC)."]}